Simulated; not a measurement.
{"formula": "Ba2Pt6GaAl", "space_group": "R-3m", "property": "plasma frequency and Fermi velocity", "method": {"name": "r²SCAN", "program": "The DFT code and BoltzTraP2 26.3.1", "known_error": "In our tests on 28 metals, its plasma frequencies missed the measured ones by 13% in the median and were mostly too high, most of all in the magnets Fe and FeSn, at 1.7 and 2.6 times the measured."}, "notes": ["BoltzTraP2 interpolated the bands from 781 irreducible k-points. The sums over the Fermi surface are at 300 K, without spin–orbit coupling. The plasma frequency is Drude's, unscreened. All electrons are taken to have one mean free path λ, which isn't calculated. Correlations that make electrons heavier are left out."], "structure": {"cell": {"a": 6.79, "c": 16.43}, "sites": [["Ba", "6c", 0, 0, 0.206], ["Pt", "18h", 0.1321, 0.8679, 0.622], ["Ga", "3a", 0, 0, 0], ["Al", "3b", 0, 0, 0.5]], "relaxed_in": "r²SCAN", "starting_structure": "a calculated one from the Alexandria database"}, "values": {"plasma_frequency_eV": 2.42, "rms_fermi_velocity_1e5_m_per_s": 5.25, "resistivity_times_mean_free_path_1e-16_ohm_m2": 48.4, "lowest_plasma_frequency_eV": 1.06, "highest_plasma_frequency_eV": 2.86, "resistivity_times_mean_free_path_along_best_axis_1e-16_ohm_m2": 35.3, "resistivity_times_mean_free_path_along_worst_axis_1e-16_ohm_m2": 186}, "ground_state": {"method": "r²SCAN", "program": "dft", "energy_above_hull_meV_per_atom": 76, "magnetic_order": "none"}, "notes_on_the_results": {"notes": ["The plasma frequency is 2.86 eV in the ab plane and 1.06 along c, with a root mean square of 2.42. On their own k-mesh, these sums have 0.18 states per eV and atom at the Fermi level.", "The resistivity times λ is 35.3 × 10⁻¹⁶ Ω m² in the ab plane and 186 along c, with a harmonic mean of 48.4."]}, "run_times": {"this_property": ["r²SCAN single point with band energies (10 atoms, 6×6×6 k-mesh, bands at 44 k-points): 29 s on 4 vCPUs (Intel Xeon).", "r²SCAN single point with band energies, 6 runs (10 atoms, 6×6×6 k-mesh): from 16 s (bands at 320 k-points) to 56 s (bands at 288 k-points) on 16 vCPUs, summing to 3.0 min.", "BoltzTraP2, band interpolation and Boltzmann transport, 4 runs (10 atoms, 6 bands): from 4 s (44 irreducible k-points) to 9 s (288 irreducible k-points) on 4 vCPUs (Intel Xeon), summing to 26 s.", "Together these used 51 vCPU-minutes."]}}